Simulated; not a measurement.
{"formula": "MgAg3Al", "space_group": "P2_1/c", "property": "orbital make-up of the electronic states", "method": {"name": "r²SCAN, with Löwdin's projections of the states", "program": "our DFT code", "known_error": "In our tests on 61 crystals, our DFT code and VASP agreed within 0.05 eV on a centre and 1 point on a share nine times in ten, but another choice of orbitals often changes a share by 10 to 60% of itself, and typically moves a centre by 0.1 eV, or by 0.3 for an early metal's d and 0.7 for a metal's p."}, "notes": ["Our DFT code projects the states on free atoms' orbitals, made orthogonal by Löwdin's method, and our own script averages over energy, so counts and shares are approximate.", "A shell's centre is the mean energy of the middle 80% of its filled states, over all its element's atoms, and its marks are the means around their 10% and 90% points. Its count includes its share of the bonds, so a formally empty shell has one too.", "Energies are from the Fermi level, and states are counted down to −12 eV, or −17 for Al 3p. A shell may have gaps between its marks, so its centre is a mean and needn't be a level. Weight in a distant band can pull a mark far out, and the centre too.", "Densities of states are of both spins, and are converged to about 5%, except beside narrow peaks and in dips. Those at the Fermi level are averaged over about 0.1 eV, so beside a steep edge they take in its tail."], "caution": "Some of these results are doubtful; see the notes after them.", "structure": {"cell": {"a": 7.53, "b": 5.124, "c": 9.567, "beta": 112.57}, "sites": [["Mg", "4e", 0.2413, 0.1572, 0.0065], ["Ag", "4e", 0.0479, 0.1594, 0.2052], ["Ag", "4e", 0.1591, 0.6576, 0.0973], ["Ag", "4e", 0.4516, 0.1721, 0.8152], ["Al", "4e", 0.3456, 0.656, 0.8854]], "relaxed_in": "r²SCAN", "starting_structure": "a calculated one from the Alexandria database"}, "values": {"filled_shells": {"Ag 4d": {"electrons_per_atom": 9.8, "centre_eV": -5.42, "lower_mark_eV": -6.5, "upper_mark_eV": -4.2}, "Al 3p": {"electrons_per_atom": 2.9, "centre_eV": -3.32, "lower_mark_eV": -6.8, "upper_mark_eV": -0.6}}, "states_at_the_fermi_level_per_eV_per_atom": 0.29, "mean_states_per_eV_per_atom_in_ranges_from_the_fermi_level": {"−1.5 to 0 eV": 0.28, "−0.3 to 0 eV": 0.28, "0 to 0.3 eV": 0.28, "0 to 1.5 eV": 0.23}, "shares_at_the_fermi_level_percent": {"Al 3p": 35, "Ag 4d": 10, "the rest": 55}, "states_at_the_fermi_level_per_eV_per_atom_of_its_element": {"Ag 4d": 0.048, "Al 3p": 0.52}}, "ground_state": {"method": "r²SCAN", "program": "our DFT code", "energy_above_hull_meV_per_atom": 23, "magnetic_order": "none"}, "notes_on_the_results": {"notes": ["Within 1.5 eV of the Fermi level the density of states, per eV and atom and averaged over about 0.1 eV, is highest (0.30) at −0.70 eV. Within 1.5 eV of the Fermi level it is lowest (0.20) at the upper end of that range.", "The rest of the states lies in shells that aren't named, such as most elements' outer s, or in no orbital, as between the atoms. At the Fermi level it is so large that the named shells are a poor description. Most metals' empty p shells aren't projected on, so their neighbours' counts and shares take in part of that weight."]}, "run_times": {"this_property": ["Our DFT code, r²SCAN single point with density of states (20 atoms, 140 k-points, 1,040-point k-mesh for the density of states): 2.6 min on 16 vCPUs (Intel Xeon)."]}}